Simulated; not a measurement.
{"formula": "Sr2Bi3V3O14", "space_group": "P-1", "property": "refractive index and optical absorption", "method": {"name": "r²SCAN by independent particles, moved to HSE06's gap, without excitons, local fields, phonons or spin–orbit coupling", "program": "dft", "known_error": "In our tests on 54 crystals with direct gaps over 1.2 eV, it missed the refractive index measured below the gap by 3% on average, while Abbe numbers were about a quarter too high, and absorption near the edge was often only half the measured."}, "notes": ["If p, d or f levels of Bi form a band edge, spin–orbit coupling mixes them, which can brighten a weak or forbidden transition, though not one that parity forbids, and can shrink the spread between polarisations.", "The onsets share the error of HSE06's gap. In our tests on 35 oxides of early transition metals to which it gave over 4 eV, HSE06's gap was always wider than the measured one, mostly an edge of absorption, by 1.0 eV on average.", "Coordinates of k are in the reciprocal axes of the conventional cell.", "The remaining notes are on the crystal's structure and ground state.", "With spin–orbit coupling a gap in r²SCAN is usually too narrow, so it needn't be nearer the real one than the gap without."], "caution": "Some of these results are doubtful; see the notes after them.", "values": {"refractive_index_at_long_wavelengths": 2.11, "electronic_permittivity": 4.44, "refractive_index_at_589_nm": 2.17, "refractive_index_at_589_nm_by_polarisation": {"at 35° from a": 2.16, "at 26° from c": 2.16, "at 55° from a": 2.2}, "birefringence_at_long_wavelengths": 0.037, "birefringence_at_589_nm": 0.041, "abbe_number": 23, "onset_of_direct_absorption_at_1_per_μm_eV": 4.3, "onset_above_band_gap_eV": 0.13, "onset_of_direct_absorption_at_10_per_μm_eV": 4.49, "direct_absorption_at_589_nm_per_μm": 0, "efficiency_of_an_ideal_solar_cell_0.5_μm_thick_by_direct_absorption_percent": 0.0}, "structure": {"cell": {"a": 7.227, "b": 7.112, "c": 14.374, "alpha": 100.13, "beta": 97.17, "gamma": 111.47}, "sites": [["Sr", "2i", 0.2289, 0.1109, 0.4294], ["Sr", "2i", 0.2572, 0.0843, 0.9424], ["Bi", "2i", 0.2059, 0.8451, 0.1691], ["Bi", "2i", 0.294, 0.3665, 0.2034], ["Bi", "2i", 0.2672, 0.6848, 0.6673], ["V", "2i", 0.2258, 0.6267, 0.421], ["V", "2i", 0.2387, 0.1749, 0.6993], ["V", "2i", 0.2736, 0.6115, 0.9263], ["O", "2i", 0.0013, 0.3627, 0.5678], ["O", "2i", 0.0098, 0.1303, 0.7316], ["O", "2i", 0.1194, 0.3742, 0.9401], ["O", "2i", 0.1217, 0.0608, 0.107], ["O", "2i", 0.1613, 0.6798, 0.8352], ["O", "2i", 0.1712, 0.3812, 0.3504], ["O", "2i", 0.1778, 0.0122, 0.5893], ["O", "2i", 0.3412, 0.8096, 0.3652], ["O", "2i", 0.3395, 0.8159, 0.0268], ["O", "2i", 0.4012, 0.1632, 0.2654], ["O", "2i", 0.3858, 0.6715, 0.5333], ["O", "2i", 0.3693, 0.4399, 0.6981], ["O", "2i", 0.3771, 0.1086, 0.7805], ["O", "2i", 0.5043, 0.6114, 0.9088]], "relaxed_in": "r²SCAN", "starting_structure": "a calculated one from the Materials Project"}, "ground_state": {"method": "r²SCAN", "program": "dft", "energy_above_hull_meV_per_atom": 3, "magnetic_order": "none"}, "notes_on_the_results": {"notes": ["Every transition is moved up by 0.90 eV, which makes the least direct gap 4.27 eV, as in HSE06. The band gap in HSE06 is 4.18 eV, and without phonons nothing is absorbed between the two.", "The transition across r²SCAN's least direct gap, at a point near k = (0.02, 0.21, −0.22), is weak: its Kane energy 2|p|²/m is 0.02 eV, as a mean over polarisations. The first transition at that point whose mean Kane energy is 1 eV or more lies 1.12 eV higher.", "Some polarisation reaches 1 per μm at 4.27 eV, and at 4.43 eV all of them do, a spread of 0.16 eV. The first polarisation lies at 18° from a and the last at 34° from b, 83° apart.", "Up to 11 eV, the mean ε₂, smoothed by 0.1 eV, has a peak of 7.0 at 8.1 eV.", "Spin–orbit coupling, which is left out, narrows the least direct gap by 0.21 eV, and may move the onsets by as much.", "The remaining notes are on the crystal's structure and ground state.", "The ground state's band edges weren't searched for again with spin–orbit coupling, so its gap with that may be too wide.", "Without spin–orbit coupling, a wide gap in r²SCAN of an oxide of Bi is typically within about 10% of the measured edge of absorption."]}, "run_times": {"this_property": ["HSE06 single point with band energies (44 atoms, 12 k-points, bands at 7 k-points): 52 s on 32 vCPUs (AMD EPYC).", "r²SCAN single point with independent-particle optics (44 atoms, 32 k-points, 16-point k-mesh for the optics, 376 bands, k·p interpolation between the k-points): 99 s on 16 vCPUs (AMD EPYC).", "r²SCAN single point with independent-particle optics (44 atoms, 32 k-points, 1 k-point for the optics, 121 empty bands): 50 s on 16 vCPUs (AMD EPYC).", "Together these used 67 vCPU-minutes."]}}